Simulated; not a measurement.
{"formula": "K2PbMnCl6", "space_group": "C2/m", "property": "band gap", "method": {"name": "HSE06, without phonons or spin–orbit coupling, but for the values that name the coupling", "program": "dft", "known_error": "In our tests on 44 magnetic insulators of 3d metals, HSE06 missed the measured gap, mostly an edge of absorption, by 0.7 eV on average, and was usually too wide."}, "notes": ["Whether the gap is direct is judged in the zone of the magnetic cell, which is twice as large as the crystal's primitive cell and folds its bands.", "Excitations within a partly filled d shell can absorb light far below this gap.", "That is with the moments along c, and is only an estimate, since a magnet's band edges may be other states in the two methods.", "The remaining notes are on the crystal's structure and ground state.", "r²SCAN+U+rVV10 can choose the wrong magnetic order, or give one to a crystal that really has none."], "values": {"band_gap_eV": 4.44, "gap_type": "indirect", "least_direct_gap_eV": 4.51, "band_gap_with_spin_orbit_eV": 3.84, "sizes_of_the_largest_moments_within_atomic_spheres_μB": {"Mn": 4.49}}, "structure": {"cell": {"a": 12.497, "b": 7.33, "c": 7.462, "beta": 124.44}, "sites": [["K", "4i", 0.2441, 0, 0.7254], ["Pb", "2a", 0, 0, 0], ["Mn", "2d", 0, 0.5, 0.5], ["Cl", "4i", 0.2689, 0, 0.1613], ["Cl", "8j", 0.0605, 0.2602, 0.3287]], "relaxed_in": "r²SCAN+U+rVV10 (U = 1.7 eV on Mn)", "starting_structure": "a calculated one from the Alexandria database"}, "ground_state": {"method": "r²SCAN+U+rVV10", "program": "dft", "energy_above_hull_meV_per_atom": 42, "band_gap_eV": 3.87, "band_gap_with_spin_orbit_eV": 3.27, "magnetic_order": "antiferromagnetic"}, "notes_on_the_results": {"notes": ["The gap with spin–orbit coupling is HSE06's, less the 0.60 eV that the coupling takes from the gap in r²SCAN+U+rVV10 on this structure."]}, "run_times": {"this_property": ["HSE06 single point with band energies (20 atoms, 15 k-points, bands at 9 k-points, spin-polarised): 89 s on 16 vCPUs (Intel Xeon)."]}}